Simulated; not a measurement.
{"formula": "CuSe6F2", "space_group": "P-1", "property": "phonon spectrum", "method": {"name": "harmonic phonons by finite displacements in r²SCAN+rVV10", "program": "The DFT code for the forces and phonopy 4.13 for the interpolation, with our own scripts for the force constants and sums", "known_error": "In our tests of r²SCAN on magnetic insulators, mostly with a U, the highest optical frequency at Γ, without any longitudinal shift, was typically 1% from the measured one and at worst 35% (17 crystals), and the entropy, which lacks the spins' part, up to 22% too low (4)."}, "notes": ["The force constants are from frozen waves at 8 distinct wavevectors, on a superlattice that is at least 8 Å across. One further wave was calculated apart, and the interpolation doesn't use it.", "The sums over the modes are given whether or not the crystal survives to each temperature, and leave out anharmonicity, thermal expansion and the spins' part.", "An instability between the calculated wavevectors could be missed, as could a weak one to a uniform strain.", "The Debye temperature is that of a Debye spectrum with the same mean frequency, and can lie far from the usual one, which rests on the sound waves.", "Wavevectors q are in the reciprocal axes of the conventional cell.", "The remaining notes are on the crystal's structure and ground state.", "Without a U, the gap in r²SCAN+rVV10 of a compound with moments on an open d shell can be several times too narrow.", "r²SCAN+rVV10 can choose the wrong magnetic order, or give one to a crystal that really has none."], "caution": "Some of these results are doubtful; see the notes after them.", "values": {"has_imaginary_modes": null, "highest_frequency_cm-1": 567, "optical_frequencies_at_gamma_cm-1": [44, 58, 59, 66, 76, 91, 101, 116, 119, 123, 131, 151, 157, 163, 191, 192, 207, 231, 241, 248, 271, 272, 452, 561], "frequencies_at_zone_boundary_cm-1": {"q = (1/2, 1/2, 1/2)": [11, 43, 43, 55, 58, 61, 66, 70, 85, 93, 99, 111, 126, 142, 146, 154, 171, 187, 199, 202, 234, 247, 250, 267, 278, 454, 562], "q = (1/2, 0, 0)": [15, 45, 47, 49, 63, 69, 74, 75, 81, 93, 113, 116, 126, 130, 149, 153, 170, 186, 196, 204, 235, 245, 251, 274, 274, 460, 562], "q = (0, 0, 1/2)": [20, 27, 31, 50, 59, 67, 68, 80, 86, 95, 108, 117, 120, 140, 149, 154, 168, 189, 192, 206, 235, 243, 248, 266, 279, 453, 567], "q = (1/2, 0, 1/2)": [26, 40, 42, 55, 57, 65, 66, 80, 82, 91, 93, 113, 129, 130, 151, 170, 170, 184, 195, 201, 238, 247, 248, 265, 279, 453, 563], "q = (1/2, 1/2, 0)": [28, 34, 50, 55, 62, 66, 68, 70, 84, 95, 101, 113, 119, 133, 148, 168, 168, 182, 194, 200, 237, 246, 252, 272, 274, 454, 563], "q = (0, 1/2, 1/2)": [32, 39, 48, 49, 50, 68, 77, 80, 88, 92, 112, 115, 120, 138, 142, 158, 168, 190, 195, 205, 232, 246, 248, 269, 278, 458, 563], "q = (0, 1/2, 0)": [33, 39, 40, 40, 58, 62, 72, 78, 81, 99, 104, 117, 121, 141, 147, 156, 169, 189, 206, 211, 237, 243, 246, 270, 274, 451, 562]}, "dispersion_cm-1": {"(ζ, 0, 0)": {"ζ = 0": [0, 0, 0, 44, 58, 59, 66, 76, 91, 101, 116, 119, 123, 131, 151, 157, 163, 191, 192, 207, 231, 241, 248, 271, 272, 452, 561], "ζ = 1/4*": [18, 27, 33, 46, 57, 63, 71, 73, 92, 94, 114, 122, 124, 128, 150, 158, 164, 189, 194, 205, 233, 243, 249, 272, 273, 456, 562], "ζ = 1/2": [15, 45, 47, 49, 63, 69, 74, 75, 81, 93, 113, 116, 126, 130, 149, 153, 170, 186, 196, 204, 235, 245, 251, 274, 274, 460, 562]}, "(0, ζ, 0)": {"ζ = 0": [0, 0, 0, 44, 58, 59, 66, 76, 91, 101, 116, 119, 123, 131, 151, 157, 163, 191, 192, 207, 231, 241, 248, 271, 272, 452, 561], "ζ = 1/4*": [18, 24, 37, 45, 53, 59, 69, 78, 88, 100, 105, 113, 128, 139, 147, 157, 165, 191, 201, 208, 233, 242, 247, 270, 273, 452, 562], "ζ = 1/2": [33, 39, 40, 40, 58, 62, 72, 78, 81, 99, 104, 117, 121, 141, 147, 156, 169, 189, 206, 211, 237, 243, 246, 270, 274, 451, 562]}, "(0, 0, ζ)": {"ζ = 0": [0, 0, 0, 44, 58, 59, 66, 76, 91, 101, 116, 119, 123, 131, 151, 157, 163, 191, 192, 207, 231, 241, 248, 271, 272, 452, 561], "ζ = 1/4*": [11, 21, 37, 46, 56, 59, 69, 75, 89, 97, 109, 118, 125, 140, 148, 156, 163, 191, 192, 206, 233, 242, 248, 268, 276, 452, 564], "ζ = 1/2": [20, 27, 31, 50, 59, 67, 68, 80, 86, 95, 108, 117, 120, 140, 149, 154, 168, 189, 192, 206, 235, 243, 248, 266, 279, 453, 567]}}, "density_of_states": {"bin_width_cm-1": 40, "percent_of_modes": [7, 22, 15, 14, 12, 8, 15, 0, 0, 0, 0, 4, 0, 0, 4]}, "mean_frequency_cm-1": 164, "mean_frequency_by_element_cm-1": {"Cu": 172, "Se": 142, "F": 225}, "debye_temperature_of_the_mean_frequency_K": 315, "widest_gap_cm-1": 171, "branch_groups": [{"branches": 17, "range_cm-1": [0, 174], "kinetic_energy_percent": {"Se": 68, "F": 20, "Cu": 12}}, {"branches": 3, "range_cm-1": [182, 211], "kinetic_energy_percent": {"Se": 53, "F": 29, "Cu": 18}}, {"branches": 3, "range_cm-1": [231, 252], "kinetic_energy_percent": {"Se": 96}}, {"branches": 2, "range_cm-1": [265, 280], "kinetic_energy_percent": {"Se": 99}}, {"branches": 1, "range_cm-1": [451, 460], "kinetic_energy_percent": {"F": 99}}, {"branches": 1, "range_cm-1": [561, 567], "kinetic_energy_percent": {"F": 64, "Cu": 36}}], "zero_point_energy_meV_per_atom": 30.5, "vibrational_free_energy_meV_per_atom": {"50 K": 29, "100 K": 23, "200 K": -1, "298 K": -36, "600 K": -186, "1000 K": -444}, "vibrational_entropy_J_per_K_mol_atoms": {"50 K": 7.1, "100 K": 16.3, "200 K": 29.7, "298 K": 38.7, "600 K": 55.4, "1000 K": 68.0}, "isochoric_heat_capacity_J_per_K_mol_atoms": {"50 K": 9.8, "100 K": 16.6, "200 K": 21.6, "298 K": 23.2, "600 K": 24.5, "1000 K": 24.8}, "isochoric_specific_heat_at_298_K_J_per_g_K": 0.363, "mean_on_site_force_constant_N_per_m": {"Cu": 201, "Se": 126, "F": 91}, "rms_displacement_along_one_axis_at_298_K_Å": null, "rms_displacement_along_one_axis_at_0_K_Å": null, "rms_displacement_by_axis_at_298_K_Å": null}, "structure": {"cell": {"a": 4.2, "b": 7.05, "c": 7.146, "alpha": 76.4, "beta": 104.73, "gamma": 96.57}, "sites": [["Cu", "1a", 0, 0, 0], ["Se", "2i", 0.2104, 0.7858, 0.5229], ["Se", "2i", -0.0128, 0.4238, 0.2229], ["Se", "2i", 0.203, 0.2753, 0.7567], ["F", "2i", 0.3572, 0.0581, 0.1886]], "relaxed_in": "r²SCAN+rVV10", "starting_structure": "a calculated one from the Alexandria database"}, "ground_state": {"method": "r²SCAN+rVV10", "program": "dft", "energy_above_hull_meV_per_atom": 111, "magnetic_order": "antiferromagnetic"}, "notes_on_the_results": {"notes": ["No Born charges could be had, so the LO–TO splitting is left out near Γ, and the top of each band of modes may be too low. So may the highest frequency, and any gap between the bands may be too wide or not be real.", "No mode is imaginary at the wavevectors that were calculated. Between them the interpolation dips to 21i cm⁻¹ in a few modes, which is probably its own error. Calculated directly at q = (−1/3, 1/3, 1/3), where it gave 18i, the lowest mode is 15 cm⁻¹. At its other dips, calculated directly, the lowest mode is 13 cm⁻¹ at q = (1/8, −1/8, 0).", "The mode of 11 cm⁻¹ at q = (1/2, 1/2, 1/2) is within the calculation's noise of zero, and so might be imaginary.", "The zone's boundary is listed only where a wave doubles the cell. The softest mode there has 36% of its kinetic energy on Se, 33% on Cu and 31% on F. F moves furthest.", "The displacements are unsettled and may be far off, and the sums at 50 to 200 K are less sure than the rest, since they rest on the longest waves, which the interpolation makes too soft.", "The forces are those of its calculated antiferromagnetic order at 0 K.", "The dispersion's lines are in the reciprocal axes of the conventional cell, and run from Γ up to the wave that doubles the primitive cell. A point with * is interpolated, which is least sure for the lowest branches, and can make a real mode imaginary. On a superlattice under 10 Å across, a low mode with * can be off by half or more, as one was in our test of HfVGe. Here the interpolation may well make the lowest modes too soft. Without the LO–TO splitting, its longitudinal modes may be too low at ζ = 0, and any interpolated point is less sure.", "The remaining notes are on the crystal's structure and ground state.", "The crystal's relaxation moved far from the starting structure.", "Started from a learned potential's guess instead, DFT relaxes the crystal into another form, with space group C2/m and 21.99 Å³ per atom, which is 10 meV per atom lower, and which the energy above the hull doesn't count."]}, "run_times": {"this_property": ["r²SCAN+rVV10 single point, 180 runs (spin-polarised): from 39 s (18 atoms, 144 k-points) to 8.3 min (72 atoms, 36 k-points) on 16 vCPUs (AMD EPYC), summing to 7.0 h.", "PBEsol+U single point, 3 runs (18 atoms, spin-polarised): from 9 s (36 k-points) to 28 s (144 k-points) on 16 vCPUs (AMD EPYC), summing to 47 s.", "PBEsol+U single point, 2 runs (18 atoms, 18 k-points, spin-polarised, light settings): 15 s each on 4 vCPUs (AMD EPYC).", "PBEsol+U search for the lowest filling of the orbitals, 2 runs (18 atoms, 8 k-points, spin-polarised, light settings): 12 to 18 s each on 4 vCPUs (AMD EPYC).", "PBEsol+U relaxation, 2 runs (18 atoms, spin-polarised): 67 s (60 k-points, 15 steps) and 70 s (294 k-points, 2 steps) on 16 vCPUs (AMD EPYC).", "PBEsol+U single point with band energies, 3 runs (18 atoms, 294 k-points, spin-polarised): from 64 s (bands at 15 k-points) to 2.0 min (bands at 365 k-points) on 16 vCPUs (AMD EPYC), summing to 4.4 min.", "phonopy, phonon spectrum and thermal properties from given force constants (9 atoms): 2 s on 4 vCPUs (AMD EPYC).", "phonopy, phonon density of states from given force constants (9 atoms): 2 s on 4 vCPUs (Intel Xeon).", "phonopy, phonon dispersion from given force constants (9 atoms): 2 s on 4 vCPUs (Intel Xeon).", "Together these used 114 vCPU-hours."]}}